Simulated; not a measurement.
{"formula": "Sc5Ga2As2", "space_group": "Cmce", "property": "relaxed structure and formation energy", "method": {"name": "r²SCAN", "program": "dft", "known_error": "On compounds other than oxides and halides in our tests, it missed measured formation enthalpies by 0.06 eV per atom and volumes by 1.6% on average. Its competing phases and elements may have used any of our builds. Put on one zero, their energies agreed within 0.13 meV per atom in nine of ten, but about one magnetic run in fifty ended in another state."}, "notes": ["A learned potential took the relaxation's first steps, and DFT finished it. No distortion of lower symmetry was looked for, except any that an order of spins or orbitals brings, so the crystal may be unstable against one.", "The hull is built from a list of measured and predicted phases of these elements, in the same method. Most of those were relaxed by a learned potential and then loosely by DFT, which in a few left the potential's cell as it was.", "In our tests the cohesive energies of 22 transition metals missed by 0.4 eV per atom on average, and a compound carries its elements' errors in proportion.", "The states at the Fermi level are averaged over about 0.1 eV.", "A label such as Sc1 counts that element's sites, in the structure's order.", "Our list of phases has no other structure of this formula, so none was compared."], "caution": "Some of these results are doubtful; see the notes after them.", "structure": {"cell": {"a": 13.852, "b": 7.206, "c": 7.217}, "sites": [["Sc", "4a", 0, 0, 0], ["Sc", "16g", 0.1376, 0.1698, 0.3346], ["Ga", "8f", 0, 0.1264, 0.6259], ["As", "8d", 0.202, 0, 0]], "relaxed_in": "r²SCAN", "before_relaxation": {"source": "a guess, made by putting other elements into another crystal's structure, and relaxing or resizing it with learned potentials", "space_group": "Cmce", "cell": {"a": 13.814, "b": 7.222, "c": 7.212}, "sites": [["Sc", "4a", 0, 0, 0], ["Sc", "16g", 0.1392, 0.1703, 0.3318], ["Ga", "8f", 0, 0.125, 0.6245], ["As", "8d", 0.2017, 0, 0]]}}, "values": {"formation_energy_eV_per_atom": -1.074, "energy_above_hull_meV_per_atom": 0, "cohesive_energy_eV_per_atom": 4.58, "band_gap_eV": 0.0, "states_at_fermi_level_per_eV_per_atom": 0.54, "unenhanced_sommerfeld_coefficient_mJ_per_K2_per_mol_of_atoms": 1.28, "density_g_per_cm3": 4.74, "volume_Å3_per_atom": 20.01, "magnetic_order": "ferromagnetic", "kind_of_order_is_decided_in_this_method": false, "net_moment_μB_per_formula_unit": 0.88, "dimensions_of_bonding": 3, "is_polar": false, "nearest_neighbours_Å": {"Ga–Ga": 2.57, "Sc–As": 2.8}, "neighbours": {"Sc1": "2 As at 2.80 Å, 4 Ga (2 at 2.84 and 2 at 2.85 Å) and 8 Sc (4 at 3.27 and 4 at 3.31 Å)", "Sc2": "3 As (1 at 2.80, 1 at 2.81 and 1 at 2.85 Å), 3 Ga (1 at 2.84, 1 at 2.85 and 1 at 2.88 Å) and 4 Sc at 3.27 to 3.42 Å", "Ga": "1 Ga at 2.57 Å and 8 Sc (3 at 2.84, 3 at 2.85 and 2 at 2.88 Å)", "As": "7 Sc (3 at 2.80, 2 at 2.81 and 2 at 2.85 Å)"}, "lowest_mixture_of_other_formulas": [{"formula": "Sc3Ga2", "space_group": "I4/mcm", "share_of_atoms": 0.556, "formation_energy_eV_per_atom": -0.643, "structure_is_from": "the Materials Project"}, {"formula": "ScAs", "space_group": "Fm-3m", "share_of_atoms": 0.444, "formation_energy_eV_per_atom": -1.593, "structure_is_from": "the Materials Project"}], "energy_above_that_mixture_meV_per_atom": -9}, "notes_on_the_results": {"notes": ["Through its 2 As, Sc1 shares corners with 12 Sc (Sc–As–Sc 71 to 142°). Through its 3 As, Sc2 shares edges with 2 Sc, and corners with 14 Sc (Sc–As–Sc 71 to 143°). That count leaves out Ga.", "The formation energy is relative to hcp Sc (ferromagnetic in r²SCAN, unlike the real metal; the moments lower that metal by about 40 meV per Sc atom), α-Ga and black As (not its usual form).", "The relaxed crystal is itself among the listed phases, one built by analogy with a form of Sc₅Ga₂Sb₂.", "The magnetic order is undecided, since the lowest states are too close to rank with confidence. DFT often gives a metal weak moments that the real one lacks, so this one's may not be real."]}, "run_times": {"relaxation_and_ground_state": ["The learned potential PET-MAD, first guess at the structure, which DFT may not use (18 atoms): 11 s on 4 vCPUs (AMD EPYC).", "r²SCAN single point, 2 runs (18 atoms): 18 s (96 k-points, light settings) and 27 s (36 k-points, spin-polarised) on 4 vCPUs (AMD EPYC).", "r²SCAN single point, 11 runs (18 atoms): from 11 s to 49 s (both of those: 96 k-points, spin-polarised, light settings) on 16 vCPUs (AMD EPYC), summing to 4.9 min.", "r²SCAN relaxation, 2 runs (18 atoms, 5×5×5 k-mesh): 14 s (4 steps) and 35 s (spin-polarised, 5 steps) on 16 vCPUs (AMD EPYC).", "r²SCAN single point with band energies, 3 runs (18 atoms, 300 k-points, spin-polarised): from 56 s (bands at 52 k-points) to 68 s (bands at 34 k-points) on 16 vCPUs (AMD EPYC), summing to 3.1 min.", "Together these used 2.4 vCPU-hours."]}}